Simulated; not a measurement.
{"formula": "Li4GeO4", "space_group": "Cmcm", "property": "Seebeck coefficient against doping and temperature", "of": {"carriers": "holes"}, "method": {"name": "Boltzmann equation at a constant relaxation time, on r²SCAN's bands with spin–orbit coupling", "program": "The DFT code and BoltzTraP2 26.3.1", "known_error": "In our only tests with gaps over 1 eV in r²SCAN, on three oxides and TiCoSb, whose gaps reach 2.2 eV, it fell short of all 14 measured coefficients, typically by a third."}, "notes": ["BoltzTraP2 interpolated the bands from 101 k-points that symmetry leaves distinct, and misses further points near the edges by about 1 meV.", "Each mass is that of one parabolic band with as many holes and the same conductivity or Seebeck coefficient.", "The values without an axis are for grains of all orientations side by side.", "While one sign of carrier conducts, the coefficient depends on how the relaxation time changes with energy, and not on its length. The second set of values has scattering in proportion to the density of states, which in doped crystals missed measurements by more, nearly always falling short, and sometimes had the wrong sign.", "Doping only moves the Fermi level in the static crystal's bands, which is crude at 10²¹ per cm³. Phonon drag and polarons are left out, and whether the crystal can be so doped or so heated isn't calculated.", "The remaining notes are on the crystal's structure and ground state.", "The gap in r²SCAN is typically 20 to 30% too narrow, by our tests."], "caution": "Some of these results are doubtful; see the notes after them.", "structure": {"cell": {"a": 7.754, "b": 7.307, "c": 6.038}, "sites": [["Li", "8e", 0.1612, 0, 0], ["Li", "8g", 0.1474, 0.2721, 0.25], ["Ge", "4c", 0, 0.6601, 0.25], ["O", "8f", 0, 0.2042, 0.5067], ["O", "8g", 0.1951, 0.5366, 0.25]], "relaxed_in": "r²SCAN", "starting_structure": "a measured one from the Crystallography Open Database"}, "values": {"net_doping_per_cm3": [1e+18, 1e+19, 1e+20, 1e+21], "seebeck_coefficient_microvolt_per_K": {"300 K": [732, 534, 341, 175], "600 K": [840, 642, 444, 252], "900 K": [883, 685, 487, 290]}, "seebeck_coefficient_with_scattering_by_density_of_states_microvolt_per_K": {"300 K": [600, 403, 213, 78], "600 K": [745, 547, 351, 172], "900 K": [818, 619, 422, 231]}, "seebeck_coefficient_by_axis_microvolt_per_K": {"a": {"300 K": [752, 554, 360, 188], "600 K": [858, 660, 462, 269], "900 K": [902, 704, 505, 308]}, "b": {"300 K": [741, 543, 351, 184], "600 K": [851, 653, 455, 263], "900 K": [909, 711, 513, 317]}, "c": {"300 K": [725, 527, 335, 169], "600 K": [833, 634, 437, 244], "900 K": [871, 672, 474, 277]}}, "conductivity_over_relaxation_time_1e18_per_ohm_m_s": {"300 K": [0.0084, 0.084, 0.81, 7.0], "600 K": [0.0058, 0.058, 0.57, 5.4], "900 K": [0.0045, 0.045, 0.45, 4.4]}, "conductivity_over_relaxation_time_by_axis_1e18_per_ohm_m_s": {"a": {"300 K": [0.004, 0.04, 0.39, 3.6], "600 K": [0.0032, 0.032, 0.32, 3.1], "900 K": [0.0027, 0.027, 0.27, 2.7]}, "b": {"300 K": [0.0035, 0.035, 0.34, 3.1], "600 K": [0.0026, 0.026, 0.26, 2.5], "900 K": [0.0022, 0.022, 0.22, 2.2]}, "c": {"300 K": [0.018, 0.18, 1.7, 14], "600 K": [0.012, 0.12, 1.1, 11], "900 K": [0.0086, 0.086, 0.86, 8.2]}}, "fermi_level_below_the_valence_band_top_eV": {"300 K": [-0.14, -0.09, -0.02, 0.05], "600 K": [-0.37, -0.25, -0.13, -0.01], "900 K": [-0.62, -0.44, -0.26, -0.08]}, "conductivity_mass_in_electron_masses": {"300 K": [3.4, 3.4, 3.5, 4.0], "600 K": [4.9, 4.9, 4.9, 5.2], "900 K": [6.2, 6.2, 6.3, 6.5]}, "seebeck_mass_in_electron_masses": {"300 K": [6.3, 6.4, 6.6, 7.7], "600 K": [7.3, 7.3, 7.3, 7.4], "900 K": [6.8, 6.8, 6.8, 6.7]}, "highest_power_factor_over_relaxation_time_1e10_W_per_m_K2_s": {"300 K": 21, "600 K": 34, "900 K": 37}, "doping_at_that_power_factor_per_cm3": {"300 K": 1e+21, "600 K": 1e+21, "900 K": 1e+21}, "seebeck_coefficient_at_that_power_factor_microvolt_per_K": {"300 K": 175, "600 K": 252, "900 K": 290}, "gap_of_these_bands_eV": 5.04}, "ground_state": {"method": "r²SCAN", "program": "dft", "energy_above_hull_meV_per_atom": 0, "magnetic_order": "none"}, "notes_on_the_results": {"notes": ["The bands have a gap of 5.04 eV, against a gap of 5.04 eV without spin–orbit coupling.", "Within 0.3 eV of their top, the valence bands have maxima at Γ (one valley), at Γ (one valley, 0.03 eV lower), at Γ (one valley, 0.07 eV lower), at the zone-boundary point k = (1, 0, 0.5) (one valley, 0.15 eV lower) and further off at other points. Here k is in the reciprocal axes of the conventional cell. Valleys with a barrier of under 15 meV between them count as one.", "The highest power factor is sought among the dopings of 10¹⁷ to 10²¹ per cm³ that give the coefficient the carriers' own sign, and leave the Fermi level within 0.5 eV of the gap. At 300, 600 and 900 K it is still rising at one of those limits.", "The remaining notes are on the crystal's structure and ground state.", "Learned potentials relaxed some other structures of this formula and put them higher, and DFT didn't calculate them, so one may still be lower."]}, "run_times": {"this_property": ["r²SCAN+SOC single point with band energies, 3 runs (18 atoms, 60 k-points): from 8 s (bands at 50 k-points) to 9 s (bands at 59 k-points) on 16 vCPUs (AMD EPYC), summing to 25 s.", "BoltzTraP2, band interpolation and Boltzmann transport (18 atoms, 12 bands, 101 irreducible k-points): 6 s on 4 vCPUs (AMD EPYC).", "BoltzTraP2, band interpolation and search for valleys (18 atoms, 12 bands, 101 irreducible k-points): 3 s on 4 vCPUs (AMD EPYC).", "Together these used 7.3 vCPU-minutes."]}}